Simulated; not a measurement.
{"compound": "GeI4", "formula": "GeI4", "g_per_mol": 580.2, "smiles": "[I][Ge]([I])([I])[I]", "crystal": "This packing is hypothetical. The start is the measured structure of SiI4 (Biehl and Schubert, 2000, Monatshefte fuer Chemie und verwandte Teile anderer Wissenschaften (109,1978-) 131 813; COD 1525681), with its Si replaced by Ge. A real crystal of the compound, if there is one, may pack or join in another way, which would probably make it less volatile. As it's used here, it's in Pa-3 and is made of molecules, with 8 GeI4 in a primitive cell.", "method": "Plane-wave PAW DFT in VASP 6.6.1, at 520 eV, without spin–orbit coupling. rev-vdW-DF2 relaxed the crystal, with its cell and in its starting symmetry unless a mode at Γ proved clearly unstable, and the free molecule. r²SCAN-D4, r²SCAN+rVV10 and, in all but the dearest crystals, PBE0-D4 are single points on those structures. The compound is taken to stay this crystal and to evaporate whole: melting, other crystal forms, the loss of a ligand and decomposition weren't calculated, so a value doesn't show that it can be sublimed. Each molecule is in a cube that keeps it over 9 Å from its images, with a dipole correction. The crystal's k-mesh is 2×2×2 for its energies, in a primitive cell of 11.9×11.9×11.9 Å. PBE0's exact exchange is cut off at 7 Å in both phases. No larger or smaller molecule was tried in the vapour. Every method shares rev-vdW-DF2's harmonic vibrations. The crystal has no thermal expansion or disorder, which overstates the entropy of sublimation and the pressure. The gas is ideal, with one conformer and any mirror image. Above its melting point the real pressure is the liquid's, which is lower. The vibrations come from finite differences, of 0.015 Å in the gas and 0.015 Å in the crystal, in a cell of 80 atoms at one k-point, with Phonopy and no dipole–dipole correction. Imaginary modes count as real, and none as under 8 cm⁻¹.", "known_errors": ["In a check against measurements, rev-vdW-DF2 met our marks for enthalpies and temperatures, but missed our mark for changes between like compounds. They're mostly halides, carbonyls, cyclopentadienyls and β-diketonates, with no amide or alkoxide. Some vibrations, single points and gases' shapes were redone after its first scores.", "On 69 measured crystals the enthalpy's mean error was 13% in rev-vdW-DF2, 13% in r²SCAN-D4, 19% in r²SCAN+rVV10 and 11% in PBE0-D4, with biases of +8%, +3%, +17% and +3%. Part of that is the measurements', as two of one compound differ by 13% on average, in the 39 that have several. In rev-vdW-DF2 the change between 92 like pairs was off by 14 kJ/mol (81% of its mean size), with the right sign in 40 of the 53 changes of 10 kJ/mol or more.", "On 29, the kelvins at which a measured pressure is reached were off by 8%, 12%, 8% and 12%, in that order of methods, and the pressures by a mean 1.0, 1.6, 1.0 and 1.7 powers of ten. For the 16 metal-organics, hypothetical packings included, log10 of the calculated pressure over the measured one averaged +1.2, +1.9, +0.1 and +2.4, and 9 M(acac)3's entropies of sublimation were 12 to 20% too high, which r²SCAN+rVV10's high enthalpies offset.", "Hypothetical packings were off by 24% in 25 enthalpies and 15% in 6 temperatures, in rev-vdW-DF2. The worst temperature, ZrBr4's, was off by -44%.", "A second DFT program, our DFT code, repeated 44 early crystals' static energies on the same structures. It differed by a mean 1.5% in r²SCAN+rVV10, but was always lower in rev-vdW-DF2: by 4 to 7% for compounds with carbon, and by up to 18% for halides.", "In small crystals, 680 eV (six tested) or finer grids (five) moved the static energies by 0.6% at most. Another 3 Å on the least vacuum and the mesh's least repeat (eleven) moved them by up to 0.3%, or 2% in SbI3. A larger cell for the vibrations moved six crystals' entropies by up to 1.6%, and their lowest optical modes by up to 7%, but in 39 whose first cell had forces of over 0.04 eV/Å it moved the entropy by up to 6%, and in 17 of those a low mode by 10 to 58%. ", "For a random 30 early molecules of over 35 atoms, a longer search of the gas's shapes, from another seed, gained at most 0.6 kJ/mol (0.3% of the static energy). "], "spin": {"net_unpaired_electrons": "0", "about": "No other spin of the crystal's own molecule was calculated."}, "sublimation": [{"change": "GeI4, crystal → GeI4, gas", "static_energy_kJ_per_mol": {"rev-vdW-DF2": 91.0, "r²SCAN-D4": 67.7, "r²SCAN+rVV10": 80.9, "PBE0-D4": 100.4, "range": "32.7 kJ/mol, 38% of their mean size"}, "enthalpy_at_298_K_kJ_per_mol": {"rev-vdW-DF2": 86.1, "r²SCAN-D4": 62.8, "r²SCAN+rVV10": 76.0, "PBE0-D4": 95.5, "range": "32.7 kJ/mol, 41% of their mean size"}, "entropy_at_298_K_and_1_bar_J_per_mol_K": 161, "zero_point_change_kJ_per_mol": -0.9}], "vapour_pressure_over_the_crystal": {"°C": [25, 75, 125, 175], "log10_Pa": {"rev-vdW-DF2": [-1.7, 0.5, 2.1, 3.3], "r²SCAN-D4": [2.4, 4.0, 5.1, 6.0], "r²SCAN+rVV10": [0.1, 2.0, 3.4, 4.5], "PBE0-D4": [-3.3, -0.9, 0.8, 2.2], "range": [5.7, 4.9, 4.3, 3.8]}, "K_at_which_it_is_133_Pa_(1_Torr)": {"rev-vdW-DF2": 400, "r²SCAN-D4": 291, "r²SCAN+rVV10": 352, "PBE0-D4": 445, "range": "154 K, 41% of their mean size"}}, "parts_of_the_first_static_energy_kJ_per_mol": {"parting_the_rigid_molecules_in_rev-vdW-DF2": 91.6, "their_relaxing_in_the_gas_in_rev-vdW-DF2": -0.6, "the_D4_term_of_r²SCAN-D4": 44.3, "the_D4_term_of_PBE0-D4": 108.5}, "in_rev-vdW-DF2": {"mean_bonds_Å": {"relaxed_crystal": {"Ge–I": 2.55}, "gas": {"Ge–I": 2.534}}, "crystal": {"density_g_per_cm3": 4.612, "short_contacts_between_molecules_Å": {"I···I": 4.04}, "lowest_optical_modes_at_Γ_cm-1": "13 18 18 18 20 20 20 22 22 22 23 23", "space_group": "Pa-3", "hall_symbol": "-P 2ac 2ab 3", "cell_Å_and_degrees": [11.867, 11.867, 11.867, 90.0, 90.0, 90.0], "fractional_sites": "I 0.7525 0.7475 0.2525; I 0.5108 0.0001 0.2543; Ge 0.6289 0.8711 0.1289"}, "gas": {"GeI4": {"search": "The learned potential OrbMol-v2 relaxed 8 shaken starts, with any groups turned, and no other isomer tried. DFT relaxed the shape that it has in the crystal's start, and the potential's lowest. They ended within 0.3 kJ/mol.", "dipole_D": 0.0, "symmetry_within_0.3_Å": {"symmetry_number": 12}, "lowest_modes_cm-1": "49 49 73 73 73 148 249 249 249", "structure_Å": "I -1.769 1.275 1.291; I 1.469 1.636 -1.260; I 1.421 -1.341 1.613; I -1.121 -1.569 -1.644; Ge 0.000 0.000 0.000"}}}, "doubts": ["Some of these results are doubtful; see the notes after them."], "notes_on_the_results": {"doubts": ["One k-point may be too few for the crystal's vibrations (its gap is 1.7 eV, and their cell has forces of up to 0.08 eV/Å), so the entropy and its lowest modes are less sure."]}, "run_times": ["r²SCAN single point on a molecule, to choose its spin, in VASP (5 atoms): 38 s on 16 vCPUs (AMD EPYC).", "rev-vdW-DF2 relaxation of a crystal and its cell in VASP (40 atoms): 623 s on 16 vCPUs (AMD EPYC).", "rev-vdW-DF2 force constants of a crystal by finite differences in VASP (80 atoms): 3,867 s on 16 vCPUs (AMD EPYC).", "phonons and free energies from the force constants, in Phonopy (40 atoms): 3 s on 4 vCPUs (AMD EPYC).", "single points on a crystal, up to r²SCAN+rVV10, in VASP (40 atoms): 328 s on 16 vCPUs (AMD EPYC).", "single points on a crystal, up to PBE0, in VASP (40 atoms): 3,084 s on 16 vCPUs (AMD EPYC).", "rev-vdW-DF2 single point on a molecule in its crystal's shape, in VASP (5 atoms): 77 s on 16 vCPUs (AMD EPYC).", "a search of a molecule's shapes, with the learned potential OrbMol-v2 (5 atoms): 10 s on 8 vCPUs (AMD EPYC).", "rev-vdW-DF2 relaxation of a molecule in VASP, 2 runs (5 atoms): 73 to 99 s each on 16 vCPUs (AMD EPYC).", "rev-vdW-DF2 force constants of a molecule by finite differences in VASP (5 atoms): 296 s on 16 vCPUs (AMD EPYC).", "single points on a molecule, up to r²SCAN+rVV10, in VASP (5 atoms): 142 s on 16 vCPUs (AMD EPYC).", "single points on a molecule, up to PBE0, in VASP (5 atoms): 91 s on 16 vCPUs (AMD EPYC)."]}